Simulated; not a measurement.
{"molecule": "MoOCl", "what": "The cross section and rate for the ionisation of chlorooxomolybdenum by electrons, with its polarisability, in the gas", "formula": "ClMoO", "about": "Each species is calculated as one molecule in vacuum, in its lowest form found. Molecules are chosen to fill series, and some have never been made.", "series": ["The ions of MOCl, in the gas", "The ions of MoClX (X doubly bound), in the gas", "The ions of Mo(O)X, in the gas", "The ions of MoOₙCl, in the gas", "The ions of MoOClₙ, in the gas"], "method": {"structure": "The lowest form found of the neutral, a quartet, from starts that the learned potential OrbMol-v2 proposed. It was relaxed in ωB97X-D3(BJ), in PySCF.", "cross_section": "The binary-encounter-Bethe (BEB) model of Kim and Rudd (Phys. Rev. A 50, 3954), a formula with no fitted constant, on the binding and kinetic energies of Hartree–Fock orbitals from PySCF 2.15.1. Those are in def2-TZVP. The level with the largest share (99%) of the orbital that ωB97X-D3(BJ)'s ion lacks is moved to ωB97M-V's vertical ionisation energy, as is any that lies above that, and the others keep Hartree–Fock's energies, which are often too deep. The rates depend strongly on those levels, so they're rougher than the peak. It's the total over all the ions that a collision gives, but leaves out excitation followed by autoionisation. Orbitals of like energies are listed together. Atoms beyond Ne have that basis uncontracted, and SBKJC core potentials, after Huo and Kim (Chem. Phys. Lett. 319, 576). Ionisation from those cores is left out.", "on_G₀W₀'s_levels": "The same sum, on ωB97X-D3(BJ)'s orbitals in that basis, with their binding energies from PySCF's G₀W₀ (density-fitted, by analytic continuation), and with no level moved. Each estimates a band of the photoelectron spectrum, without spin–orbit coupling, though beyond about 20 eV a real band often breaks up into satellites. Levels that DFT puts deeper than 40 eV only keep DFT's energies, and are marked so. A level's make-up is Löwdin's, in the free atoms' orbitals. Each spin has levels of its own, which only roughly stand for the ion's multiplets.", "dipole_and_polarisability": "ωB97M-V without its VV10 term, in PySCF, with all electrons in x2c-TZVPPall and diffuse functions. The polarisability is the electronic part alone, from the dipole in small static fields."}, "checks_against_measurements": ["On 1 measured peak cross section of a transition metal's compound, BEB on Hartree–Fock's levels is off by 0.30 Å² (2.0%), but that is too few to judge. BEB on G₀W₀'s levels is off by 9.7%.", "The rates, and the cross sections away from the peak, aren't checked.", "On 23 measured first photoelectron bands of transition metals' compounds (mostly closed shells), G₀W₀ is off by a mean of 0.25 eV (2.6%) and at most 0.7 eV, which passes the limit of 5% that was set beforehand. Their deeper levels aren't checked.", "On 16 measured polarisabilities (of hydrides, halides, three metallocenes and OsO4), ωB97M-V is off by a mean of 0.31 Å³ (3.6%), which passes the limit of 6% that was set beforehand, as do its trends. It had no case like this one, so this counts as unchecked."], "vertical_ionisation_energy_eV": {"ωB97M-V": 8.44, "PBE0-D3(BJ)": 8.52, "r²SCAN-D4": 8.55, "B2GP-PLYP-D3(BJ)": 8.36, "CCSD(T)": 8.47}, "Hartree–Fock_orbitals_[binding_eV,kinetic_eV,electrons]": [[9.3, 33.3, 1, "moved to the ionisation energy"], [11.5, 38.7, 1], [11.7, 41.5, 1], [12.7, 23.4, 2], [12.8, 32.2, 1], [13.4, 50.3, 1], [13.6, 31.5, 1], [13.9, 36.0, 1], [13.9, 40.5, 1], [14.8, 51.4, 1], [16.0, 57.0, 1], [16.5, 55.1, 1], [16.5, 63.5, 2], [29.0, 16.3, 2], [32.7, 80.4, 1], [35.2, 85.7, 1], [48.9, 51.4, 2], [52.0, 49.6, 1], [55.3, 49.6, 3], [81.7, 33.1, 1], [86.0, 32.6, 1], [560.8, 794.6, 2]], "BEB_cross_section_Å²": {"10 eV": 0.154, "12 eV": 0.377, "15 eV": 1.3, "20 eV": 3.32, "30 eV": 5.99, "50 eV": 8.14, "70 eV": 8.67, "100 eV": 8.55, "200 eV": 6.95, "500 eV": 4.17, "1000 eV": 2.55}, "its_peak": {"eV": 78, "Å²": 8.7}, "BEB_rate_coefficient_for_Maxwellian_electrons_m³_per_s": {"kT = 2 eV": {"value": 2.5e-16, "with_the_methods'_highest_and_lowest_ionisation_energies": [2.4e-16, 2.6e-16]}, "kT = 3 eV": {"value": 1.9e-15, "with_the_methods'_highest_and_lowest_ionisation_energies": [1.8e-15, 1.9e-15]}, "kT = 5 eV": {"value": 1.2e-14, "with_the_methods'_highest_and_lowest_ionisation_energies": [1.2e-14, 1.2e-14]}, "kT = 10 eV": {"value": 6.1e-14, "with_the_methods'_highest_and_lowest_ionisation_energies": [6e-14, 6.1e-14]}}, "on_G₀W₀'s_levels": {"G₀W₀_levels_[binding_eV,kinetic_eV,electrons,make-up]": [[8.5, 34.1, 1, "40% Mo 5s, 32% Mo 4d"], [10.1, 49.7, 2, "76% Mo 4d"], [12.0, 25.0, 1, "89% Cl 3p"], [12.0, 31.2, 2, "82% Cl 3p"], [12.3, 30.5, 1, "68% Cl 3p, 24% Mo 4d"], [12.4, 36.9, 1, "63% Cl 3p, 29% O 2p"], [12.7, 36.5, 1, "58% Cl 3p, 21% O 2p"], [13.7, 55.0, 3, "64% O 2p, 28% Mo 4d"], [13.9, 56.9, 1, "55% O 2p, 31% Mo 4d"], [14.1, 49.9, 1, "45% O 2p, 28% Cl 3p"], [14.6, 52.0, 1, "44% O 2p, 29% Mo 4d"], [24.6, 16.7, 2, "91% Cl 3s"], [28.4, 84.1, 2, "80% O 2s"], [45.4, 50.9, 2, "100% Mo 4p", "DFT's"], [47.8, 50.0, 3, "97% Mo 4p", "DFT's"], [48.5, 49.5, 1, "93% Mo 4p", "DFT's"], [73.3, 33.2, 1, "98% Mo 4s", "DFT's"], [75.0, 33.1, 1, "98% Mo 4s", "DFT's"], [524.1, 793.9, 2, "100% O 1s", "DFT's"]], "BEB_cross_section_Å²": {"10 eV": 0.137, "12 eV": 0.514, "15 eV": 1.86, "20 eV": 4.23, "30 eV": 7.18, "50 eV": 9.49, "70 eV": 10.0, "100 eV": 9.81, "200 eV": 7.89, "500 eV": 4.69, "1000 eV": 2.86}, "its_peak": {"eV": 75, "Å²": 10.0}, "BEB_rate_coefficient_for_Maxwellian_electrons_m³_per_s": {"kT = 2 eV": 3.3e-16, "kT = 3 eV": 2.5e-15, "kT = 5 eV": 1.5e-14, "kT = 10 eV": 7.4e-14}, "agreement": "Its first level, at 8.54 eV, is 1% above ωB97M-V's vertical ionisation energy. Its peak is 15% above that on Hartree–Fock's levels, and its rate at kT = 3 eV is 32% above theirs."}, "in_ωB97M-V": {"dipole_moment_D": 1.63, "mean_polarisability_Å³": 9.24}, "atoms_in_ωB97X-D3(BJ)_Å": "Mo 0.000 0.000 0.000; O 1.553 0.588 0.013; Cl -1.959 0.577 -1.024", "run_times": ["ωB97X-D3(BJ) relaxations of a neutral species, with its vibrations, and its single points in four functionals and with spin–orbit coupling, and its ions at that structure, its Hartree–Fock orbitals and its dipole in small fields, in PySCF (3 atoms): 654 s on 4 vCPUs (AMD EPYC).", "ωB97X-D3(BJ) single points of a neutral and its cation, with the neutral's Hartree–Fock orbitals and G0W0 levels, in PySCF (3 atoms): 41 s on 4 vCPUs (Intel Xeon)."]}